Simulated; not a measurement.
{"formula": "UGeO4", "space_group": "I4_1/a", "property": "electric field gradients and quadrupole couplings", "method": {"name": "r²SCAN+U (U = 1 eV on uranium)", "program": "dft", "known_error": "In our tests on 74 crystals, none a known magnet or with a U, 83 quadrupole couplings lay typically 10% from the measured ones, but small ones can be far off, and in four salts with nearly degenerate d orbitals Fe's Mössbauer splittings were mostly 1.6 to 3 times too large."}, "notes": ["The gradients are for atoms at rest. Vzz is the tensor's principal value of largest size. A coupling is the size of eQVzz/h, for the isotope's tabulated quadrupole moment Q (Stone, IAEA, INDC(NDS)-0833, 2021).", "Spin–orbit coupling is left out, which can move the gradients at and beside U. In our tests it moved some heavy elements' by next to nothing, and Bi's in Bi₂Se₃ by over half.", "The remaining notes are on the crystal's structure and ground state.", "The ground state's moments on uranium are the spins alone, without the orbital moments that spin–orbit coupling brings. The real moments on uranium, and their order, may be quite different, or they may vanish.", "In our tests on UO₂, CeO₂ and CeF₃, the gap in r²SCAN+U was about 1 to 3 eV too narrow (against the measured gaps in Chen and Kaltsoyannis, J. Phys. Chem. C 126, 11426, 2022; Lukens et al., Chemical Science, 2023; and Itoh et al., Journal of Luminescence, 2009).", "With spin–orbit coupling a gap in r²SCAN+U is usually too narrow, so it needn't be nearer the real one than the gap without.", "r²SCAN+U can choose the wrong magnetic order, or give one to a crystal that really has none."], "caution": "The crystal's structure or ground state is in some doubt; see the notes after the results.", "values": {"sites": {"U": {"Vzz_1e21_V_per_m2": null}, "Ge": {"Vzz_1e21_V_per_m2": 5.92, "asymmetry": 0.09, "isotope": "73Ge", "quadrupole_coupling_size_MHz": 28.1, "highest_NQR_line_MHz": 4.67}, "O": {"Vzz_1e21_V_per_m2": 9.49, "asymmetry": 0.38, "Vzz_axis": "towards a neighbouring Ge", "isotope": "17O", "quadrupole_coupling_size_MHz": 5.87, "highest_NQR_line_MHz": 1.72}}}, "structure": {"origin_choice": 2, "cell": {"a": 5.095, "c": 11.318}, "sites": [["U", "4a", 0, 0.25, 0.125], ["Ge", "4b", 0, 0.25, 0.625], ["O", "16f", 0.157, 0.0057, 0.2962]], "relaxed_in": "r²SCAN+U (U = 1 eV on uranium)", "starting_structure": "a calculated one from the Materials Project"}, "ground_state": {"method": "r²SCAN+U", "program": "dft", "energy_above_hull_meV_per_atom": 9, "magnetic_order": "antiferromagnetic"}, "notes_on_the_results": {"notes": ["In 10²¹ V/m², Vzz comes out as −18.8 (asymmetry 0.18) at U. That isn't given as a value, since the f shell may be partly filled, and this calculation can't be relied on for which of its orbitals are filled.", "By Löwdin's projections, O's p orbital along the axis of Vzz holds 1.51 electrons, and the two across it 1.73 each on average. These counts move charge from anions to cations, so they compare only between sites with like neighbours, and to about 0.03 electron. In our tests such counts followed large changes of a gradient, but not always those of about 10%.", "The gradients are those of the magnetic state, whose order, uneven filling of the orbitals or slight distortion can give a site a gradient or an asymmetry that the structure's symmetry forbids. Where it makes a site's atoms differ, the largest is given. Vzz runs from +9.12 to +9.49 at O. An NQR line leaves out the hyperfine field of that order, which would split it.", "The remaining notes are on the crystal's structure and ground state.", "An order of the f orbitals strains the crystal by up to 0.5% and shifts atoms by up to 0.04 Å, which is averaged out in the structure that is given.", "The electrons with a U may settle in several states, and this is the lowest that a search found in this cell."]}, "run_times": {"this_property": ["r²SCAN+U single point with electric field gradients (24 atoms, 128 k-points, spin-polarised): 1.9 min on 16 vCPUs (AMD EPYC).", "r²SCAN+U single point (24 atoms, 128 k-points, spin-polarised): 2.2 min on 16 vCPUs (AMD EPYC).", "Together these used 65 vCPU-minutes."]}}